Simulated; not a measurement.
{"material": "amorphous SiO₂/largely crystalline HfO₂ with an oxide layer of 75% Ga and 25% Sm", "family": "dipole layers between amorphous silica and largely crystalline hafnia", "design": {"dopant": "Ga", "codopant": "Sm", "share": 25}, "added_cations_1e14_per_cm2": {"Ga": 5.44, "Sm": 1.81}, "method": "Learned potentials made this structure. NEP89 quenched the two films, and PET-MAD relaxed them, and then, with every mass set to 25 u, melted the middle of the stack at 5000 K, held it at 3200 K for 4.5 ps, cooled it to 1400 K in 9 ps and then to 100 K, and relaxed it. r²SCAN in our DFT code at 500 eV (PAW, Γ point, dipole correction) then relaxed it for up to 12 steps, towards 0.12 eV/Å. Atoms tagged 0 stayed where the potentials put them, and those tagged 2 moved as one body. The undoped stacks' and crystalline oxides' values were calculated beforehand in our DFT code, with the same PAW files. A threshold shift is the vacuum step of a blank, which is the same stack with a layer of HfO₂, less this stack's. The learned potential is poor for open 4f shells, so it melted Y in place of Sm, and only the DFT relaxation tells the two apart. There Sm is trivalent, with its 4f electrons held in the core, so their levels are left out of the gap.", "check_against_measurements": "This method missed its check: for six elements, differences between mean shifts were 0.32 V off, where 0.25 was allowed and predicting no change gives 0.44. That supports a large change's direction, and not its size. The other quantities are unchecked. No measured shift was compared for Ga. No measured shift was compared for Sm.", "limits": "There is no silicon channel, gate metal or fixed charge, and the layer was put at the interface by hand. The potentials have no explicit long-range electrostatics. PET-MAD's energies favour large dipoles more than r²SCAN's do, so it probably exaggerates differences between layers. The slab's free faces can set its gap. The melt's height is fixed by an assumed volume for each oxide, which the added thickness mostly repeats.", "note": "This is one small glass. Its step scatters from glass to glass by 0.6 to 1.2 V, depending on the layer, so only the mean of many is a prediction. A state's shares are as our DFT code divides it among the atoms, and another division would give other shares.", "caution": "Some of these results are doubtful; see the notes after them.", "zero_of_the_shifts": "The blank only adds HfO₂ to HfO₂, which should shift nothing, yet its vacuum step lies 0.26 ± 0.05 V from that of the stack with no layer, for an unknown cause. So the zero of these shifts is unsure by about that much, and those from the blank were mostly more negative than the measured ones. This layer's mean shift is negative from the blank and positive from the stack with no layer, so the calculation doesn't show which way it moves a threshold.", "threshold_shift_of_all_cells_V": {"mean": -0.118, "standard_error": 0.086, "cells": 127, "mean_from_the_stack_with_no_layer": 0.145}, "r2SCAN": {"vacuum_step_hafnia_less_silica_eV": -0.976, "slab_gap_eV": 4.103, "highest_filled_state_shares": {"O": 0.95, "Si": 0.0, "Hf": 0.04, "Ga": 0.0, "Sm": 0.0}, "lowest_empty_state_shares": {"O": 0.58, "Si": 0.07, "Hf": 0.07, "Ga": 0.26, "Sm": 0.02}, "threshold_shift_V": -0.65, "largest_force_left_eV_per_angstrom": 0.068, "dopants": {"Ga": {"effective_coordination_number": 3.87, "oxygen_bond_angstrom": 1.853, "share_of_its_oxygens_on_Si": 0.48, "share_of_its_oxygens_on_Hf": 0.52}, "Sm": {"effective_coordination_number": 6.15, "oxygen_bond_angstrom": 2.357, "share_of_its_oxygens_on_Si": 0.38, "share_of_its_oxygens_on_Hf": 0.54}}, "Si_O_Si_bridges": 39, "oxygens_on_one_Si": 19, "O_O_bonds": 0}, "structure_from_the_learned_potentials": {"cell_angstrom": [10.5, 10.5, 29.0], "elements": "O Si O O O O O O O O O O O Si Si Si O O Si Si O O O O Si Si O Si Si O Si O Si O O O O Si O Si Si O O O Si O O O O O Si O O O O O O O Si O Si O Si O O Si Si Si Si O O O O Hf O O O Hf O O O Hf O O Hf O O Hf Hf O O Hf O O O O Hf O O O O Hf Hf O Hf O Hf Hf O Hf O O O Hf O O Hf O O Hf O O O Hf Hf O Hf O O O O Hf Hf O O Hf O O O O O Hf O O Ga Ga Sm O O O Sm O O O Ga O O O Ga O O O Ga Ga", "tags": "10011000111011110011001000001110011011000111110101101001111000011100110012112122211122112221111112212122222121121222112122112111221221122111222111111111111111111111", "positions_angstrom": [[7.632, 8.824, 12.647], [8.002, 7.991, 6.236], [7.133, 3.147, 7.607], [7.825, 6.62, 9.689], [1.39, 7.141, 10.444], [8.863, 3.274, 5.699], [6.727, 7.056, 5.849], [1.797, 2.548, 8.686], [0.056, 7.051, 12.62], [5.261, 4.85, 12.898], [4.286, 7.974, 13.438], [3.029, 1.208, 6.772], [0.751, 9.461, 11.968], [6.955, 10.046, 11.901], [7.921, 1.958, 15.374], [3.874, 7.37, 14.904], [7.755, 9.486, 5.574], [6.931, 1.698, 5.35], [4.524, 4.648, 11.462], [4.135, 9.335, 12.587], [6.109, 5.636, 7.982], [7.339, 0.576, 7.71], [0.822, 4.467, 9.946], [2.779, 5.827, 8.587], [5.842, 5.8, 6.395], [6.678, 1.872, 8.477], [9.803, 2.257, 8.155], [6.895, 0.259, 6.152], [4.933, 9.149, 9.71], [4.988, 6.304, 15.326], [3.832, 3.382, 18.064], [10.271, 7.116, 8.367], [10.006, 3.238, 6.836], [2.908, 10.069, 13.282], [4.059, 3.106, 11.449], [5.298, 10.439, 6.154], [5.652, 5.172, 10.418], [8.3, 2.238, 11.131], [10.113, 4.796, 7.282], [2.876, 5.554, 6.988], [8.895, 7.682, 9.025], [7.202, 2.179, 9.943], [8.758, 3.302, 15.059], [6.285, 9.863, 10.379], [0.332, 8.019, 11.308], [6.552, 2.343, 14.5], [8.03, 8.326, 7.82], [3.106, 5.453, 11.184], [1.516, 6.285, 6.403], [5.459, 10.387, 12.791], [1.467, 0.174, 12.801], [4.183, 9.732, 8.319], [7.944, 0.845, 11.933], [0.881, 2.665, 6.187], [4.234, 6.1, 6.264], [9.553, 8.41, 10.342], [1.621, 9.475, 18.367], [3.914, 9.138, 10.998], [1.982, 5.677, 10.008], [3.01, 3.944, 6.794], [10.464, 6.344, 6.943], [6.355, 4.455, 5.58], [4.367, 0.51, 7.357], [9.048, 3.611, 18.06], [9.862, 2.372, 10.627], [6.25, 6.286, 9.424], [2.219, 2.569, 7.106], [7.271, 3.165, 5.994], [0.336, 2.917, 9.414], [5.344, 7.626, 9.424], [9.401, 7.14, 5.937], [5.075, 1.674, 8.26], [5.124, 4.578, 18.495], [9.106, 10.086, 23.222], [5.189, 2.286, 18.004], [9.131, 10.018, 18.106], [5.605, 8.622, 21.829], [9.082, 5.763, 19.583], [2.105, 0.845, 21.642], [2.106, 3.37, 21.83], [7.356, 0.879, 23.598], [7.188, 9.953, 16.755], [0.229, 7.388, 19.864], [2.823, 4.191, 19.089], [7.354, 7.504, 22.119], [3.854, 6.13, 23.59], [5.405, 7.339, 17.895], [6.984, 4.25, 13.596], [2.106, 10.087, 23.224], [3.857, 8.938, 23.65], [9.104, 0.84, 21.639], [5.527, 0.858, 19.506], [7.377, 1.955, 19.665], [3.79, 7.117, 19.918], [0.817, 4.34, 16.516], [7.445, 7.24, 19.994], [6.892, 3.519, 18.22], [3.856, 0.88, 23.594], [2.106, 8.62, 21.831], [5.667, 0.018, 15.688], [5.606, 6.096, 21.637], [1.838, 5.746, 19.635], [3.855, 2.255, 22.123], [9.105, 3.365, 21.834], [5.606, 4.839, 23.219], [7.352, 3.69, 23.649], [3.854, 7.506, 22.12], [9.357, 4.928, 16.302], [7.354, 8.938, 23.645], [3.561, 8.327, 18.114], [3.824, 1.928, 20.098], [0.357, 3.687, 23.649], [7.306, 4.756, 19.743], [5.606, 10.088, 23.222], [9.107, 8.617, 21.831], [0.353, 6.128, 23.599], [9.399, 1.608, 18.527], [3.921, 10.009, 19.216], [9.109, 6.089, 21.638], [2.261, 0.809, 19.363], [2.1, 6.094, 21.64], [3.856, 3.689, 23.648], [0.214, 4.732, 19.91], [10.41, 8.452, 18.0], [0.355, 7.5, 22.124], [2.464, 6.452, 14.805], [5.746, 6.217, 19.561], [3.605, 8.434, 16.102], [0.356, 8.936, 23.65], [7.355, 6.131, 23.59], [3.465, 4.023, 16.546], [2.105, 4.838, 23.222], [7.354, 2.252, 22.124], [6.399, 9.949, 18.49], [2.714, 1.988, 17.786], [0.356, 2.252, 22.123], [5.605, 3.372, 21.828], [10.287, 8.78, 15.935], [2.112, 6.748, 17.79], [0.417, 1.661, 19.773], [5.608, 0.846, 21.642], [9.106, 4.837, 23.222], [0.353, 0.877, 23.594], [7.612, 1.747, 16.972], [10.272, 0.061, 15.61], [1.029, 5.737, 13.685], [8.813, 7.713, 14.181], [7.722, 5.86, 14.332], [8.481, 0.44, 15.073], [7.258, 5.068, 16.848], [1.828, 2.52, 15.76], [0.072, 1.421, 16.827], [0.804, 0.656, 14.228], [10.224, 6.056, 14.923], [2.748, 2.791, 12.678], [7.463, 8.106, 16.014], [3.557, 2.052, 14.258], [9.506, 6.527, 17.698], [2.288, 5.464, 16.442], [1.712, 1.484, 11.925], [7.984, 3.5, 12.095], [1.665, 4.007, 13.628], [6.381, 6.65, 16.396], [5.081, 1.109, 14.412]]}, "structure_after_r2SCAN": {"cell_angstrom": [10.5, 10.5, 29.0], "elements": "O Si O O O O O O O O O O O Si Si Si O O Si Si O O O O Si Si O Si Si O Si O Si O O O O Si O Si Si O O O Si O O O O O Si O O O O O O O Si O Si O Si O O Si Si Si Si O O O O Hf O O O Hf O O O Hf O O Hf O O Hf Hf O O Hf O O O O Hf O O O O Hf Hf O Hf O Hf Hf O Hf O O O Hf O O Hf O O Hf O O O Hf Hf O Hf O O O O Hf Hf O O Hf O O O O O Hf O O Ga Ga Sm O O O Sm O O O Ga O O O Ga O O O Ga Ga", "tags": "10011000111011110011001000001110011011000111110101101001111000011100110012112122211122112221111112212122222121121222112122112111221221122111222111111111111111111111", "positions_angstrom": [[7.494, 8.756, 12.441], [8.002, 7.991, 6.236], [7.133, 3.147, 7.607], [7.837, 6.607, 9.691], [1.39, 7.147, 10.366], [8.863, 3.274, 5.699], [6.727, 7.056, 5.849], [1.797, 2.548, 8.686], [-0.076, 6.922, 12.421], [5.164, 4.712, 12.837], [4.156, 7.88, 13.26], [3.029, 1.208, 6.772], [0.734, 9.352, 11.951], [6.868, 10.053, 11.804], [7.724, 1.796, 15.197], [3.681, 7.256, 14.698], [7.755, 9.486, 5.574], [6.931, 1.698, 5.35], [4.465, 4.611, 11.383], [4.064, 9.283, 12.49], [6.109, 5.636, 7.982], [7.339, 0.576, 7.71], [0.802, 4.457, 9.931], [2.779, 5.827, 8.587], [5.842, 5.8, 6.395], [6.678, 1.872, 8.477], [9.803, 2.257, 8.155], [6.895, 0.259, 6.152], [4.911, 9.145, 9.672], [4.793, 6.196, 15.107], [3.542, 3.281, 17.833], [10.271, 7.116, 8.367], [10.006, 3.238, 6.836], [2.87, 10.048, 13.224], [3.962, 3.085, 11.239], [5.298, 10.439, 6.154], [5.624, 5.19, 10.408], [8.287, 2.218, 11.116], [10.113, 4.796, 7.282], [2.876, 5.554, 6.988], [8.895, 7.682, 9.025], [7.191, 2.192, 9.934], [8.568, 3.139, 14.904], [6.221, 9.943, 10.281], [0.299, 7.971, 11.224], [6.367, 2.209, 14.329], [8.03, 8.326, 7.82], [3.062, 5.458, 11.175], [1.516, 6.285, 6.403], [5.38, 10.333, 12.692], [1.42, 0.109, 12.709], [4.183, 9.732, 8.319], [7.903, 0.818, 11.895], [0.881, 2.665, 6.187], [4.234, 6.1, 6.264], [9.538, 8.462, 10.294], [1.32, 9.385, 18.134], [3.843, 9.123, 10.906], [1.962, 5.668, 9.984], [3.01, 3.944, 6.794], [10.464, 6.344, 6.943], [6.355, 4.455, 5.58], [4.367, 0.51, 7.357], [8.749, 3.52, 17.858], [9.849, 2.359, 10.62], [6.256, 6.288, 9.422], [2.219, 2.569, 7.106], [7.271, 3.165, 5.994], [0.328, 2.901, 9.41], [5.372, 7.636, 9.413], [9.401, 7.14, 5.937], [5.075, 1.674, 8.26], [4.827, 4.436, 18.288], [8.783, 9.977, 22.949], [4.896, 2.163, 17.73], [8.844, 9.897, 17.89], [5.283, 8.513, 21.556], [8.757, 5.608, 19.328], [1.783, 0.736, 21.369], [1.784, 3.261, 21.557], [7.033, 0.77, 23.325], [6.938, 9.827, 16.617], [-0.082, 7.28, 19.614], [2.521, 4.113, 18.836], [7.032, 7.394, 21.845], [3.531, 6.021, 23.317], [5.099, 7.217, 17.653], [6.874, 4.125, 13.548], [1.783, 9.978, 22.95], [3.534, 8.829, 23.377], [8.781, 0.73, 21.366], [5.211, 0.749, 19.252], [7.075, 1.836, 19.43], [3.473, 7.022, 19.653], [0.543, 4.261, 16.348], [7.134, 7.111, 19.71], [6.593, 3.396, 17.992], [3.533, 0.771, 23.32], [1.783, 8.511, 21.558], [5.422, -0.099, 15.538], [5.284, 5.987, 21.364], [1.52, 5.646, 19.373], [3.533, 2.146, 21.85], [8.783, 3.256, 21.561], [5.283, 4.73, 22.946], [7.03, 3.58, 23.376], [3.531, 7.397, 21.847], [9.094, 4.857, 16.073], [7.032, 8.828, 23.372], [3.271, 8.234, 17.877], [3.515, 1.85, 19.822], [0.034, 3.578, 23.376], [6.984, 4.623, 19.528], [5.284, 9.979, 22.949], [8.784, 8.508, 21.558], [0.03, 6.019, 23.326], [9.087, 1.508, 18.35], [3.614, 9.931, 18.951], [8.786, 5.98, 21.365], [1.947, 0.72, 19.109], [1.777, 5.985, 21.367], [3.534, 3.58, 23.375], [-0.087, 4.631, 19.672], [10.132, 8.333, 17.798], [0.032, 7.391, 21.851], [2.29, 6.336, 14.561], [5.432, 6.094, 19.312], [3.354, 8.329, 15.868], [0.034, 8.827, 23.377], [7.032, 6.022, 23.317], [3.204, 3.967, 16.326], [1.782, 4.729, 22.949], [7.032, 2.143, 21.851], [6.112, 9.798, 18.323], [2.432, 1.902, 17.55], [0.033, 2.142, 21.85], [5.283, 3.263, 21.555], [10.092, 8.679, 15.729], [1.785, 6.691, 17.537], [0.123, 1.589, 19.553], [5.286, 0.737, 21.368], [8.783, 4.728, 22.949], [0.031, 0.768, 23.321], [7.364, 1.601, 16.78], [10.067, -0.04, 15.441], [0.869, 5.624, 13.462], [8.682, 7.67, 14.035], [7.643, 5.703, 14.348], [8.277, 0.287, 14.881], [6.962, 4.935, 16.661], [1.553, 2.432, 15.499], [-0.215, 1.307, 16.662], [0.656, 0.559, 14.084], [10.106, 5.938, 14.732], [2.658, 2.747, 12.471], [7.227, 8.002, 15.867], [3.42, 2.043, 14.059], [9.203, 6.423, 17.452], [2.009, 5.388, 16.218], [1.659, 1.376, 11.774], [7.943, 3.482, 12.057], [1.47, 3.899, 13.365], [6.15, 6.543, 16.204], [4.868, 1.025, 14.287]]}, "notes_on_the_results": {"known_limit": "Where our DFT code holds a lanthanide's 4f shell in the core, it uses pslibrary's PAW files with an added f projector. That projector was set by agreement with VASP, so a repeat in VASP isn't wholly independent. "}, "run_times": ["melt and quench of 2 cells with the learned potential PET-MAD, 64 runs (164 atoms): 2,119 to 5,181 s each on 4 vCPUs (AMD EPYC, Intel Xeon).", "r²SCAN relaxation in our DFT code, 128 runs (164 atoms): 123 to 855 s each on 16 vCPUs (AMD EPYC, Intel Xeon).", "HSE06 single point in our DFT code, 4 runs (164 atoms): 440 to 937 s each on 16 vCPUs (AMD EPYC, Intel Xeon)."]}